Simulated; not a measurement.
{"formula": "Mn2Pd8As", "space_group": "P4/mmm", "property": "electric field gradients and quadrupole couplings", "method": {"name": "r²SCAN", "program": "dft", "known_error": "In our tests on 74 crystals, none a known magnet or with a U, 83 quadrupole couplings lay typically 10% from the measured ones, but small ones can be far off, and in four salts with nearly degenerate d orbitals Fe's Mössbauer splittings were mostly 1.6 to 3 times too large."}, "notes": ["The gradients are for atoms at rest. Vzz is the tensor's principal value of largest size. A coupling is the size of eQVzz/h, for the isotope's tabulated quadrupole moment Q (Stone, IAEA, INDC(NDS)-0833, 2021). A site's number counts its element's sites in the structure's order.", "The gradients are those of the magnetic state, whose order, uneven filling of the orbitals or slight distortion can give a site a gradient or an asymmetry that the structure's symmetry forbids. Where it makes a site's atoms differ, the largest is given. An NQR line leaves out the hyperfine field of that order, which would split it.", "The remaining notes are on the crystal's structure and ground state.", "r²SCAN can give a metal moments that are too large, or that the real one lacks, and can choose the wrong order."], "caution": "Some of these results are doubtful; see the notes after them.", "values": {"sites": {"Mn": {"Vzz_1e21_V_per_m2": -0.18, "asymmetry": 0.0, "isotope": "55Mn", "quadrupole_coupling_size_MHz": 1.41, "highest_NQR_line_MHz": 0.423}, "Pd1": {"Vzz_1e21_V_per_m2": null}, "Pd2": {"Vzz_1e21_V_per_m2": null}, "Pd3": {"Vzz_1e21_V_per_m2": null}, "As": {"Vzz_1e21_V_per_m2": 2.2, "asymmetry": 0.0, "Vzz_axis": "along c", "isotope": "75As", "quadrupole_coupling_size_MHz": 16.5, "highest_NQR_line_MHz": 8.26}}}, "structure": {"cell": {"a": 3.957, "c": 10.755}, "sites": [["Mn", "2g", 0, 0, 0.3232], ["Pd", "2e", 0, 0.5, 0.5], ["Pd", "2h", 0.5, 0.5, 0.3211], ["Pd", "4i", 0, 0.5, 0.1396], ["As", "1c", 0.5, 0.5, 0]], "relaxed_in": "r²SCAN", "starting_structure": "a guess, made by putting other elements into another crystal's structure, and relaxing or resizing it with learned potentials"}, "ground_state": {"method": "r²SCAN", "program": "dft", "energy_above_hull_meV_per_atom": 3, "magnetic_order": "antiferromagnetic", "kind_of_order_is_decided_in_this_method": false}, "notes_on_the_results": {"notes": ["In 10²¹ V/m², Vzz comes out as −4.1 (asymmetry 0.32) at Pd1, −4.04 (asymmetry 0.00) at Pd2 and +2.01 (asymmetry 0.22) at Pd3. That isn't given as a value, since it's what is left of large parts that cancel, on which our codes have disagreed.", "By Löwdin's projections, As's p orbital along the axis of Vzz holds 1.14 electrons, and the two across it 1.17 each on average. These counts move charge from anions to cations, so they compare only between sites with like neighbours, and to about 0.03 electron. In our tests an imbalance of under 0.2 electron followed the gradient poorly.", "At Mn, a coarser mesh of k-points may change the gradient by up to a quarter, or by 0.04 × 10²¹ V/m² where it is small.", "The remaining notes are on the crystal's structure and ground state.", "The magnetic order is undecided, since the lowest states are too close to rank with confidence."]}, "run_times": {"this_property": ["r²SCAN single point with electric field gradients, 2 runs (22 atoms, spin-polarised): 41 s (324 k-points) and 68 s (512 k-points) on 16 vCPUs (AMD EPYC).", "r²SCAN single point (22 atoms, 324 k-points, spin-polarised): 67 s on 16 vCPUs (AMD EPYC).", "Together these used 47 vCPU-minutes."]}}